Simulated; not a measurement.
{"formula": "BaSr2Fe2O6", "space_group": "I4/mmm", "property": "magnetocrystalline anisotropy and orbital moments", "method": {"name": "r²SCAN with spin–orbit coupling, in the projected form, by second variation", "program": "dft", "known_error": "On insulators with first-row d³ or high-spin d⁵ ions in our tests, it missed the measured anisotropy by up to 0.35 meV per magnetic atom. On eight of those in the DFT code, second variation missed by up to 0.13 meV, which was half of that crystal's measured value, and gave the wrong sign for one with a tiny anisotropy. r²SCAN has no unique form for spins that can tilt. On 60 random magnets with small cells, in the DFT code but with older PAW data and coarser k-meshes, the spin–orbit part in its multicollinear form, which we trust less, differed from the projected form's by a median of 21%, and had the other sign for 6. In the projected form, second variation came within 10% of self-consistent runs for 56 of the 58 of those that had both."}, "notes": ["The anisotropy is for 0 K, and includes the dipolar energy. We haven't tested the orbital moments against measurements.", "An element's sites are numbered as they come in the structure.", "The remaining notes are on the crystal's structure and ground state.", "In our tests on oxides, the gap in r²SCAN with a U missed measured ones by 0.5 eV on average, and was about as often too wide as too narrow.", "r²SCAN+U can choose the wrong magnetic order, or give one to a crystal that really has none."], "caution": "Some of these results are doubtful; see the notes after them.", "structure": {"cell": {"a": 3.929, "c": 20.738}, "sites": [["Ba", "2a", 0, 0, 0], ["Sr", "4e", 0, 0, 0.1823], ["Fe", "4e", 0, 0, 0.3912], ["O", "4e", 0, 0, 0.3008], ["O", "8g", 0, 0.5, 0.0915]], "relaxed_in": "r²SCAN+U (U = 2.5 eV on Fe)", "starting_structure": "a calculated one from the Open Quantum Materials Database"}, "values": {"anisotropy_constant_MJ_per_m3": -0.44, "anisotropy_energy_meV_per_magnetic_atom": -0.22, "easy_plane_at_right_angles_to": "c", "direction_is_clear_of_the_known_error": false, "orbital_moments_μB": {"spins along c": {"Fe": 0.017, "O1": -0.001}, "spins along [1 −1 0]": {"Fe": 0.019, "O1": 0.003}}}, "ground_state": {"method": "r²SCAN+U", "program": "dft", "energy_above_hull_meV_per_atom": 29, "magnetic_order": "antiferromagnetic"}, "notes_on_the_results": {"notes": ["In the calculated order, spins are opposed in all of the Fe–Fe pairs at 3.93 Å and in all at 4.51 Å. The real crystal's pattern can be another.", "Spin–orbit coupling is added to the collinear state by second variation. In r²SCAN the spin moments within atomic spheres are Fe ±3.56, O1 ±0.22 μB. This calculation leaves out the U, so its moments and gap differ from the ground state's. Without spin–orbit coupling, and on a rough k-mesh, the gap is about 1.6 eV.", "The spins come out lying in the plane at right angles to c. Along c they cost 0.220 meV per magnetic atom more, so K = −0.44 MJ/m³. In our tests on insulators semilocal functionals have missed by as much as this K, so which direction is easiest is in some doubt. The order has less symmetry than the crystal, and this is for the domain whose spins are reversed by the shortest step along [1 −1 1] and kept by that along [111].", "In meV per magnetic atom, the energy along [1 −1 0] less that along c is made of −0.260 from spin–orbit coupling in second variation and +0.040 from the dipolar fields between the atoms (without a sample's shape). Half the change in each element's spin–orbit energy is Ba −0.024, Sr +0.010, Fe −0.241, O −0.005. That splits what two elements cause together equally between them, and would add up to the first part if second order were exact.", "Orbital moments are means over a site's atoms, projected on orthogonalised (Löwdin) atomic orbitals, in second variation, and positive where parallel to the atom's spin.", "The dipolar part is summed over the spin density of the run without spin–orbit coupling. It leaves out each atom's field on itself, taking an atom to be all the points that lie nearest to it. With touching spheres as the atoms, it would be +0.051 meV per magnetic atom, in place of +0.040.", "In its projected form, r²SCAN sees the spin density only along the direction that is being tested, so a tilt of the spins away from that direction has no exchange field.", "The finest k-mesh has 256 points, with a smearing of 0.05 eV. The directions are compared by their free energies at that smearing. The PAW data and the cutoff, of 594 eV, are the defaults of the DFT code."]}, "run_times": {"this_property": ["r²SCAN single point (22 atoms, 32 k-points, spin-polarised): 16 s on 4 vCPUs (Intel Xeon).", "NumPy and SciPy, dipolar sum over the spin density: 12 s on 4 vCPUs (Intel Xeon).", "r²SCAN single point with force-theorem magnetic anisotropy, continued from the converged state, 2 runs (22 atoms, 32 k-points, spin-polarised): 1.8 min and 3.8 min (256-point k-mesh for the non-self-consistent bands) on 4 vCPUs (Intel Xeon).", "Together these used 24 vCPU-minutes."]}}